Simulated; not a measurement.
{"formula": "BaSr2CaTe4", "space_group": "P2/m", "property": "large polarons", "method": {"name": "r²SCAN+rVV10, by Fröhlich's model and Feynman's solution of it, from the band masses, the Born charges and the vibrations at Γ, with the response to a field in r²SCAN", "program": "dft", "known_error": "In our tests on six simple semiconductors and halides, the electrons' coupling lay within 20% of the value that follows from measurements in five (listed by Devreese, arXiv:cond-mat/0004497) and was half of it in CuCl (whose measured phonon we took from memory), and holes, edges of d or f bands and compounds of Pb, Bi or Po weren't tested."}, "notes": ["Spin–orbit coupling is left out. Where an edge is made of the levels of Te, other than s levels, it can change that carrier's mass severalfold, and the other values change with the mass.", "Masses are in electron masses, at the polar phonons' energy from each band edge, and α is the Fröhlich coupling. The model leaves out short-range forces, which can trap a carrier whatever its α.", "Here k is in the reciprocal vectors of the cell that is given.", "The remaining notes are on the crystal's structure and ground state.", "The gap in r²SCAN+rVV10 is typically 20 to 30% too narrow, by our tests.", "With spin–orbit coupling a gap in r²SCAN+rVV10 is usually too narrow, so it needn't be nearer the real one than the gap without."], "structure": {"cell": {"a": 8.187, "b": 4.727, "c": 8.194, "beta": 109.44}, "sites": [["Ba", "1a", 0, 0, 0], ["Sr", "1e", 0.5, 0.5, 0], ["Sr", "1g", 0.5, 0, 0.5], ["Ca", "1f", 0, 0.5, 0.5], ["Te", "2m", 0.2461, 0, 0.7374], ["Te", "2n", 0.2547, 0.5, 0.2632]], "relaxed_in": "r²SCAN+rVV10", "starting_structure": "a calculated one from the Alexandria database"}, "values": {"electron_frohlich_coupling": null, "electron_polaron_binding_meV": null, "electron_polaron_mass_m_e": null, "hole_frohlich_coupling": 1.7, "hole_polaron_binding_meV": 36, "hole_polaron_mass_m_e": 0.82, "mean_longitudinal_polar_phonon_meV": 21}, "ground_state": {"method": "r²SCAN+rVV10", "program": "dft", "energy_above_hull_meV_per_atom": 29, "magnetic_order": "none"}, "notes_on_the_results": {"notes": ["ε∞ is 5.54 and ε₀ is 11.4, and 1/ε∞ − 1/ε₀, as a mean over directions, is 0.0932. The longitudinal polar modes that screen most lie between 19 and 23 meV.", "Electrons, at Γ: the conductivity mass is 0.36, and α uses ⟨√m⟩² = 0.40. Summed over the polar modes, α is 1.53, and with a mean phonon of 21 meV the length √(ħ/2mω) is 21.4 Å. The polaron is bound by 32.1 meV, and its mass is 0.50. With the band's anisotropy, the coupling adds to the polaron's mass, to first order, as α = 1.75 would in a round band. By direction and band, the masses run from about 0.26 to 1.3 or more, so one mass stands for them only roughly. None of these numbers for the electrons counts as a value, since in r²SCAN+rVV10 another valley at the zone-boundary point k = (0.5, 0.5, −0.5), or a flat stretch of the band, lies within 0.05 eV of their edge, and the model leaves that out.", "Holes, at Γ: the conductivity mass is 0.59, and α uses ⟨√m⟩² = 0.50, over 3 bands. Summed over the polar modes, α is 1.70, and with a mean phonon of 21 meV the length √(ħ/2mω) is 19.2 Å. The polaron is bound by 35.9 meV, and its mass is 0.82. The bands' mixing, which is left out, would make the polaron heavier. By direction and band, the masses run from about 0.19 to 1.1 or more, so one mass stands for them only roughly.", "Each band within 0.12 eV of an edge is calculated out to 0.4 Å⁻¹ from it, and interpolated smoothly between the calculated directions. The conductivity mass is from the carriers' mean squared speed in those bands, by Boltzmann's weights. Their kT is set to two fifths of the phonons' energy, so that a parabolic band's current would be carried at that energy.", "For the coupling and the range of masses, a band is taken as a parabola in each direction, which understates α and the polaron's mass where it flattens further out. Where it doesn't reach the phonons' energy, the parabola is fitted where it comes nearest to that, and is rough. In the coupling, a split-off band counts by its Boltzmann factor at 300 K, or is left out if it's over 0.04 eV away and flat in some direction. A polaron's mass is the conductivity mass times the factor that Feynman's whole solution gives for the ellipsoid that best fits its band."]}, "run_times": {"this_property": ["r²SCAN+rVV10 finite-difference Γ-point phonons with their ground state (8 atoms, 54 k-points): 53 s on 16 vCPUs (Intel Xeon).", "r²SCAN DFPT permittivity and Born charges with their ground state (8 atoms, 54 k-points, further k-points of its own for the field's response): 51 s on 16 vCPUs (AMD EPYC).", "r²SCAN+rVV10 single point with band energies (8 atoms, 32 k-points, bands at 105 k-points): 10 s on 16 vCPUs (AMD EPYC).", "r²SCAN+rVV10 single point with band energies, 2 runs (8 atoms, 32 k-points, bands at 15 k-points): 9 s each on 4 vCPUs (AMD EPYC).", "Together these used 32 vCPU-minutes."]}}